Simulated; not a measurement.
{"formula": "CeFe4P12", "space_group": "Im-3", "property": "relaxed structure and ground state", "method": {"name": "BEEF-vdW", "program": "VASP 6.6.1", "in_general": "The crystal is relaxed with density functional theory in VASP, a plane-wave PAW code, using BEEF-vdW, a nonlocal van der Waals functional that was trained on molecules, solids and surfaces, with spin. DFT starts from a learned potential's guess (PET-MAD or PET-OMat) where that lies near the starting structure, and from the starting structure too where the guess goes far. A few collinear magnetic orders are tried wherever a moment survives, and the relaxation keeps the starting symmetry unless such an order lowers it. All this is at 0 K, for perfectly ordered crystals, without zero-point energy, spin–orbit coupling or a Hubbard U. VASP gives the energies, forces and stresses, and our own optimiser moves the atoms and the cell, with the stress corrected for the finite cutoff."}, "notes": ["Ce's 4f electrons are in the valence. Functionals often place such levels poorly, and we haven't tested BEEF-vdW on them."], "structure": {"cell": {"a": 7.799}, "sites": [["Ce", "2a", 0, 0, 0], ["Fe", "8c", 0.25, 0.25, 0.25], ["P", "24g", 0, 0.1504, 0.3518]], "relaxed_in": "BEEF-vdW", "starting_structure": "a calculated one from the Materials Project", "before_relaxation": {"space_group": "Im-3", "cell": {"a": 7.751}, "sites": [["Ce", "2a", 0, 0, 0], ["Fe", "8c", 0.25, 0.25, 0.25], ["P", "24g", 0, 0.1509, 0.3515]]}}, "values": {"volume_Å3_per_atom": 13.95, "density_g_per_cm3": 5.15, "formation_energy_eV_per_atom": -0.59, "band_gap_eV": 0.43, "least_direct_gap_eV": 0.48, "magnetic_order": "none"}, "notes_on_the_results": {"notes": ["Relaxed CeFe₄P₁₂: space group Im-3, 17 atoms in the primitive cell, 13.95 Å³ per atom, 5.15 g/cm³", "Neighbours: Ce has 12 P at 2.98 Å and 8 Fe at 3.38 Å [distorted CeP₁₂ icosahedron]. Fe has 6 P at 2.24 Å and 2 Ce at 3.38 Å [FeP₆ octahedron, angles 83 to 97°]. P has 2 Fe at 2.24 Å, 2 P at 2.31 and 2.35 Å and 1 Ce at 2.98 Å. The shortest Fe–Fe distance is 3.90 Å.", "Formation energy: −0.590 eV per atom, from fcc Ce (space group Fm-3m), ferromagnetic bcc Fe (space group Im-3m) and black P (space group Cmce; measured enthalpies usually start from red P or else from white P, which lies higher).", "Magnetism: no moments. No lower state came from starting with parallel or opposed spins.", "Band gap (BEEF-vdW): 0.43 eV, indirect, from Γ to N. The least direct gap is 0.48 eV, at Γ."]}, "run_times": {"this_calculation": ["VASP, BEEF-vdW single point, 9 runs: from 2.0 min (17 atoms, 3×3×3 k-mesh, spin-polarised, light settings) to 88 min (34 atoms, 54 k-points, spin-polarised, light settings) on 32 vCPUs, summing to 3.0 h.", "The learned potential PET-OMat, finite-difference Hessian to precondition DFT's relaxation (17 atoms): 14 s on 4 vCPUs (Intel Xeon).", "VASP, BEEF-vdW relaxation (17 atoms, 4×4×4 k-mesh, 3 steps): 9.8 min on 32 vCPUs (Intel Xeon).", "VASP, BEEF-vdW single point with band energies (17 atoms, 5×5×5 k-mesh, bands at 45 k-points): 12 min on 32 vCPUs (AMD EPYC).", "Together these used 107 vCPU-hours."]}}